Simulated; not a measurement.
{"formula": "Sn2Se2S", "space_group": "Immm", "property": "band gap", "method": {"name": "HSE06, without phonons or spin–orbit coupling, but for the values that name the coupling", "program": "dft", "known_error": "In our tests HSE06 closed several narrow gaps, of up to 0.3 eV, and an optical one of 0.75 eV. A zero can also be false where the real crystal has a lower symmetry."}, "notes": ["The calculation keeps the crystal's symmetry, so it could miss a gap that needs orbitals or charges to order, or atoms to pair."], "structure": {"cell": {"a": 3.856, "b": 5.782, "c": 11.444}, "sites": [["Sn", "4i", 0, 0, 0.1637], ["Se", "4j", 0.5, 0, 0.3353], ["S", "2b", 0, 0.5, 0.5]], "relaxed_in": "r²SCAN+rVV10", "starting_structure": "a calculated one from the Alexandria database"}, "values": {"band_gap_eV": 0.0, "band_gap_with_spin_orbit_eV": 0.0}, "ground_state": {"method": "r²SCAN+rVV10", "program": "dft", "energy_above_hull_meV_per_atom": 90, "band_gap_eV": 0.0, "band_gap_with_spin_orbit_eV": 0.0, "magnetic_order": "none"}, "notes_on_the_results": {"notes": ["When HSE06 is made self-consistent with spin–orbit coupling, there is still no gap."]}, "run_times": {"this_property": ["HSE06 single point with band energies (5 atoms, 135 k-points, bands at 9 k-points): 92 s on 16 vCPUs (AMD EPYC).", "r²SCAN+SOC single point with band energies (5 atoms, 192 k-points, with a search for the band edges over many further k-points): 18 s on 16 vCPUs (AMD EPYC).", "HSE06+SOC single point with band energies (5 atoms, 135 k-points, bands at 3 k-points): 4.6 min on 16 vCPUs (AMD EPYC).", "r²SCAN single point, 2 runs (5 atoms): 6 s (64 k-points) and 14 s (648 k-points) on 4 vCPUs (AMD EPYC).", "r²SCAN single point with band energies (5 atoms, 360 k-points, bands at 249 k-points): 32 s on 4 vCPUs (Intel Xeon).", "Together these used 1.8 vCPU-hours."]}}